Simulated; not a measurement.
{"formula": "BaIn2Sn2", "space_group": "I4/mmm", "property": "orbital make-up of the electronic states", "method": {"name": "r²SCAN, with Löwdin's projections of the states", "program": "our DFT code", "known_error": "In our tests on 61 crystals, our DFT code and VASP agreed within 0.05 eV on a centre and 1 point on a share nine times in ten, but another choice of orbitals often changes a share by 10 to 60% of itself, and typically moves a centre by 0.1 eV, or by 0.3 for an early metal's d and 0.7 for a metal's p."}, "notes": ["Our DFT code projects the states on free atoms' orbitals, made orthogonal by Löwdin's method, and our own script averages over energy, so counts and shares are approximate.", "A shell's centre is the mean energy of the middle 80% of its filled states, over all its element's atoms, and its marks are the means around their 10% and 90% points. Its count includes its share of the bonds, so a formally empty shell has one too.", "Energies are from the Fermi level, and states are counted down to −17 eV. A shell may have gaps between its marks, so its centre is a mean and needn't be a level. Weight in a distant band can pull a mark far out, and the centre too.", "Densities of states are of both spins, and are converged to about 5%, except beside narrow peaks and in dips. Those at the Fermi level are averaged over about 0.1 eV, so beside a steep edge they take in its tail.", "The rest of the states lies in shells that aren't named, such as most elements' outer s, or in no orbital, as between the atoms. Most metals' empty p shells aren't projected on, so their neighbours' counts and shares take in part of that weight.", "The empty d shell of Ba is projected on for the shares, and not for the counts.", "The d shell of Ba is wide enough to take in part of the neighbours' states, so its weight at the Fermi level can be too high.", "These states are calculated without spin–orbit coupling, which would split Ba 5p, In 5p and Sn 5p.", "The remaining notes are on the crystal's structure and ground state.", "Another structure of this formula, one from OQMD in space group I4/mmm too but with its atoms arranged differently, lies 61 meV per atom below the crystal.", "r²SCAN puts grey tin, the reference for Sn, about 0.1 eV per atom too far below white tin, the metal (against the real difference in Mehl et al., arXiv:2010.07168). So a metal's formation energy can be about 0.1 eV too high for each Sn atom, as our fit to measured intermetallics also finds, with a wide scatter. That changes its energy above the hull only where elemental Sn is a competing phase."], "structure": {"cell": {"a": 5.102, "c": 24.508}, "sites": [["Ba", "4e", 0, 0, 0.1221], ["In", "4c", 0, 0.5, 0], ["In", "4e", 0, 0, 0.313], ["Sn", "4d", 0, 0.5, 0.25], ["Sn", "4e", 0, 0, 0.4284]], "relaxed_in": "r²SCAN", "starting_structure": "a calculated one from the Alexandria database"}, "values": {"filled_shells": {"Ba 5p": {"electrons_per_atom": 6.0, "centre_eV": -14.49, "lower_mark_eV": -14.6, "upper_mark_eV": -14.4}, "In 5s": {"electrons_per_atom": 1.3, "centre_eV": -5.46, "lower_mark_eV": -9.2, "upper_mark_eV": -1.5}, "In 5p": {"electrons_per_atom": 2.1, "centre_eV": -3.35, "lower_mark_eV": -8.5, "upper_mark_eV": -0.8}, "Sn 5s": {"electrons_per_atom": 1.5, "centre_eV": -7.13, "lower_mark_eV": -9.6, "upper_mark_eV": -2.2}, "Sn 5p": {"electrons_per_atom": 2.8, "centre_eV": -2.79, "lower_mark_eV": -6.9, "upper_mark_eV": -0.6}}, "states_at_the_fermi_level_per_eV_per_atom": 0.44, "mean_states_per_eV_per_atom_in_ranges_from_the_fermi_level": {"−1.5 to 0 eV": 0.45, "−0.3 to 0 eV": 0.43, "0 to 0.3 eV": 0.47, "0 to 1.5 eV": 0.48}, "shares_at_the_fermi_level_percent": {"Sn 5p": 37, "In 5p": 21, "Ba 5d": 20, "In 5s": 10, "Sn 5s": 8, "the rest": 5}, "states_at_the_fermi_level_per_eV_per_atom_of_its_element": {"Ba 5d": 0.43, "In 5s": 0.11, "In 5p": 0.23, "Sn 5s": 0.084, "Sn 5p": 0.41}}, "ground_state": {"method": "r²SCAN", "program": "our DFT code", "energy_above_hull_meV_per_atom": 78, "magnetic_order": "none"}, "notes_on_the_results": {"notes": ["Within 1.5 eV of the Fermi level the density of states, per eV and atom and averaged over about 0.1 eV, is highest (0.70) at the upper end of that range. Within 1.5 eV of the Fermi level it is lowest (0.32) at −0.50 eV."]}, "run_times": {"this_property": ["Our DFT code, r²SCAN single point with density of states, 2 runs (10 atoms, 7×7×7 k-mesh, 13×13×13 k-mesh for the density of states): 34 to 43 s each on 16 vCPUs (Intel Xeon).", "Of these, the runs added for the analysis of the shells (methods run: r²SCAN) used 9.1 vCPU-minutes.", "Of these, the runs added for the analysis of the Fermi level (methods run: r²SCAN) used 11 vCPU-minutes.", "A calculation may also rest on runs that weren't added for it."]}}